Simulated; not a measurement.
{"formula": "C16H10Cu3N7S3", "space_group": "P1", "property": "orbital make-up of the electronic states", "method": {"name": "r²SCAN+rVV10, with Löwdin's projections of the states", "program": "our DFT code", "known_error": "In our tests on 61 crystals, our DFT code and VASP agreed within 0.05 eV on a centre and 1 point on a share nine times in ten, but another choice of orbitals often changes a share by 10 to 60% of itself, and typically moves a centre by 0.1 eV, or by 0.3 for an early metal's d and 0.7 for a metal's p."}, "notes": ["Our DFT code projects the states on free atoms' orbitals, made orthogonal by Löwdin's method, and our own script averages over energy, so counts and shares are approximate.", "A shell's centre is the mean energy of the middle 80% of its filled states, over all its element's atoms, and its marks are the means around their 10% and 90% points. Its count includes its share of the bonds, so a formally empty shell has one too.", "Energies are from the valence-band top, and states are counted down to −12 eV. A shell may have gaps between its marks, so its centre is a mean and needn't be a level. Weight in a distant band can pull a mark far out, and the centre too.", "The shares of the highest filled and the lowest empty state are means over any states that are degenerate with them. Those within 0.3 eV can differ, since a flatter band nearby can outweigh that state.", "The rest of the states lies in shells that aren't named, such as most elements' outer s, or in no orbital, as between the atoms. Most metals' empty p shells aren't projected on, so their neighbours' counts and shares take in part of that weight.", "The remaining notes are on the crystal's structure and ground state.", "r²SCAN+rVV10 puts Cu's and Ag's filled d levels too high, so such a compound's gap is typically 0.6 to 1.1 eV too narrow, and can close."], "caution": "Some of these results are doubtful; see the notes after them.", "values": {"filled_shells": {"Cu 3d": {"electrons_per_atom": 9.7, "centre_eV": -1.5, "lower_mark_eV": -3.9, "upper_mark_eV": -0.6}, "C 2p": {"electrons_per_atom": 2.5, "centre_eV": -6.23, "lower_mark_eV": -9.7, "upper_mark_eV": -2.8}, "N 2p": {"electrons_per_atom": 3.5, "centre_eV": -5.88, "lower_mark_eV": -9.4, "upper_mark_eV": -2.4}, "H 1s": {"electrons_per_atom": 0.6, "centre_eV": -7.58, "lower_mark_eV": -10.6, "upper_mark_eV": -5.0}, "S 3p": {"electrons_per_atom": 4.4, "centre_eV": -4.31, "lower_mark_eV": -7.9, "upper_mark_eV": -0.7}}, "shares_within_0.3_eV_of_the_valence_band_top_percent": {"Cu 3d": 58, "S 3p": 25, "N 2p": 11, "C 2p": 3, "the rest": 4}, "shares_within_0.3_eV_of_the_conduction_band_bottom_percent": {"C 2p": 63, "N 2p": 29, "Cu 3d": 2, "S 3p": 1, "the rest": 5}, "shares_of_the_highest_filled_state_percent": {"Cu 3d": 54, "S 3p": 32, "N 2p": 10, "C 2p": 2, "the rest": 2}, "shares_of_the_lowest_empty_state_percent": {"C 2p": 62, "N 2p": 30, "Cu 3d": 2, "the rest": 6}}, "structure": {"cell": {"a": 5.733, "b": 8.286, "c": 10.066, "alpha": 86.91, "beta": 84.99, "gamma": 79.47}, "sites": [["Cu", "1a", 0, 0, 0], ["Cu", "1a", 0.0894, 0.117, 0.3281], ["Cu", "1a", 0.7651, 0.8466, 0.6511], ["C", "1a", 0.0105, 0.4853, 0.637], ["C", "1a", 0.222, 0.4033, 0.5721], ["C", "1a", 0.2476, 0.9685, 0.5972], ["C", "1a", 0.2845, 0.5108, 0.4704], ["C", "1a", 0.4882, 0.493, 0.3731], ["C", "1a", 0.5102, 0.5976, 0.2609], ["C", "1a", 0.5045, 0.4256, 0.8872], ["C", "1a", 0.5331, 0.8934, 0.9293], ["C", "1a", 0.6179, 0.2902, 0.9585], ["C", "1a", 0.6195, 0.0107, 0.2603], ["C", "1a", 0.6284, 0.4934, 0.7805], ["C", "1a", 0.6758, 0.3633, 0.3934], ["C", "1a", 0.7167, 0.5677, 0.1766], ["C", "1a", 0.8666, 0.4242, 0.7483], ["C", "1a", 0.8931, 0.4353, 0.2044], ["C", "1a", 0.9662, 0.2886, 0.8257], ["N", "1a", 0.1135, 0.6467, 0.4782], ["N", "1a", 0.3321, 0.9367, 0.9642], ["N", "1a", 0.418, 0.0618, 0.2892], ["N", "1a", 0.4437, 0.917, 0.6215], ["N", "1a", 0.8463, 0.222, 0.928], ["N", "1a", 0.8732, 0.3327, 0.3114], ["N", "1a", 0.9477, 0.6361, 0.5794], ["H", "1a", 0.0557, 0.4075, 0.1398], ["H", "1a", 0.1501, 0.2296, 0.8053], ["H", "1a", 0.1003, 0.7535, 0.4226], ["H", "1a", 0.3133, 0.2802, 0.5931], ["H", "1a", 0.3201, 0.4776, 0.9149], ["H", "1a", 0.3703, 0.7002, 0.2387], ["H", "1a", 0.5265, 0.233, 0.042], ["H", "1a", 0.5422, 0.5979, 0.7224], ["H", "1a", 0.6667, 0.2811, 0.4802], ["H", "1a", 0.7419, 0.6457, 0.0887], ["S", "1a", 0.8144, 0.8314, 0.8779], ["S", "1a", 0.9033, 0.9405, 0.2193], ["S", "1a", 0.9767, 0.0422, 0.5569]], "relaxed_in": "r²SCAN+rVV10", "starting_structure": "a measured one from the Crystallography Open Database"}, "ground_state": {"method": "r²SCAN+rVV10", "program": "our DFT code", "energy_above_hull_meV_per_atom": 249, "magnetic_order": "none"}, "notes_on_the_results": {"notes": ["What a shell has below the lowest energy that is counted, as in the 2s bands of N, O and F, is left out, so its count can be short. That limit may run through a band here, so the marks and centres of H 1s may depend on it.", "The remaining notes are on the crystal's structure and ground state.", "Its volume ends 7% smaller than in the measured structure from which it began."]}, "run_times": {"this_property": ["Our DFT code, r²SCAN+rVV10 single point with density of states (39 atoms, 45 k-points, 420-point k-mesh for the density of states): 3.3 min on 16 vCPUs (AMD EPYC)."]}}